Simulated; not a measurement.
{"formula": "BaLaAgTe2Se", "space_group": "Cmcm", "property": "orbital make-up of the electronic states", "method": {"name": "r²SCAN+rVV10, with Löwdin's projections of the states", "program": "our DFT code", "known_error": "In our tests on 61 crystals, our DFT code and VASP agreed within 0.05 eV on a centre and 1 point on a share nine times in ten, but another choice of orbitals often changes a share by 10 to 60% of itself, and typically moves a centre by 0.1 eV, or by 0.3 for an early metal's d and 0.7 for a metal's p."}, "notes": ["Our DFT code projects the states on free atoms' orbitals, made orthogonal by Löwdin's method, and our own script averages over energy, so counts and shares are approximate.", "A shell's centre is the mean energy of the middle 80% of its filled states, over all its element's atoms, and its marks are the means around their 10% and 90% points. Its count includes its share of the bonds, so a formally empty shell has one too.", "Energies are from the valence-band top, and states are counted down to −12 eV, or −17 for Ba 5p, La 5d, Te 5s, Te 5p and Se 4p. A shell may have gaps between its marks, so its centre is a mean and needn't be a level. Weight in a distant band can pull a mark far out, and the centre too.", "The shares of the highest filled and the lowest empty state are means over any states that are degenerate with them. Those within 0.3 eV can differ, since a flatter band nearby can outweigh that state.", "The rest of the states lies in shells that aren't named, such as most elements' outer s, or in no orbital, as between the atoms. Most metals' empty p shells aren't projected on, so their neighbours' counts and shares take in part of that weight.", "The empty d shell of Ba is projected on for the shares, and not for the counts.", "The d shells of Ba and La are wide enough to take in part of the neighbours' states, so their weight in the filled states can be too high.", "The f shell of La is empty in the free atom, so its count is mixed in from other states, and its weight in the filled states depends much on the projection.", "These states are calculated without spin–orbit coupling, which would split Ba 5p, Se 4p and Te 5p.", "The remaining notes are on the crystal's structure and ground state.", "r²SCAN+rVV10 puts Cu's and Ag's filled d levels too high, so such a compound's gap is typically 0.6 to 1.1 eV too narrow, and can close.", "With spin–orbit coupling a gap in r²SCAN+rVV10 is usually too narrow, so it needn't be nearer the real one than the gap without."], "structure": {"cell": {"a": 4.563, "b": 14.907, "c": 11.25}, "sites": [["Ag", "4c", 0, 0.4738, 0.25], ["Ba", "4c", 0, 0.7347, 0.25], ["La", "4a", 0, 0, 0], ["Te", "8f", 0, 0.3538, 0.0596], ["Se", "4c", 0, 0.0745, 0.25]], "relaxed_in": "r²SCAN+rVV10", "starting_structure": "a calculated one from the Open Quantum Materials Database"}, "values": {"filled_shells": {"Ag 4d": {"electrons_per_atom": 9.8, "centre_eV": -3.93, "lower_mark_eV": -4.4, "upper_mark_eV": -2.1}, "Ba 5p": {"electrons_per_atom": 6.0, "centre_eV": -13.08, "lower_mark_eV": -13.4, "upper_mark_eV": -12.4}, "La 5d": {"electrons_per_atom": 1.9, "centre_eV": null, "lower_mark_eV": null, "upper_mark_eV": -0.9}, "La 4f": {"electrons_per_atom": 0.2, "centre_eV": -1.08, "lower_mark_eV": -3.2, "upper_mark_eV": -0.3}, "Te 5s": {"electrons_per_atom": 1.8, "centre_eV": -10.15, "lower_mark_eV": -10.6, "upper_mark_eV": -8.9}, "Te 5p": {"electrons_per_atom": 4.9, "centre_eV": -1.65, "lower_mark_eV": -3.6, "upper_mark_eV": -0.5}, "Se 4p": {"electrons_per_atom": 4.9, "centre_eV": -2.45, "lower_mark_eV": -4.4, "upper_mark_eV": -0.9}}, "shares_within_0.3_eV_of_the_valence_band_top_percent": {"Te 5p": 61, "Se 4p": 16, "Ag 4d": 9, "La 4f": 5, "La 5d": 4, "Ba 5d": 2, "the rest": 3}, "shares_within_0.3_eV_of_the_conduction_band_bottom_percent": {"La 5d": 54, "Ba 5d": 28, "Te 5p": 5, "Se 4p": 3, "La 4f": 2, "Ag 4d": 2, "the rest": 6}, "shares_of_the_highest_filled_state_percent": {"Te 5p": 61, "Se 4p": 21, "Ag 4d": 9, "La 4f": 7, "the rest": 2}, "shares_of_the_lowest_empty_state_percent": {"La 5d": 54, "Ba 5d": 30, "Te 5p": 3, "Se 4p": 3, "Ag 4d": 3, "the rest": 6}}, "ground_state": {"method": "r²SCAN+rVV10", "program": "our DFT code", "energy_above_hull_meV_per_atom": 0, "magnetic_order": "none"}, "notes_on_the_results": {"notes": ["Part of La 5d lies far down, among the s bands, which pull its lower mark down to −9.3 eV, and can pull its centre too, which comes out at −2.70 eV, so neither is given as a value.", "The highest energy at which Ba 5p holds most of the states is −12.90 eV, and the next band begins 0.45 eV above that."]}, "run_times": {"this_property": ["Our DFT code, r²SCAN+rVV10 single point with density of states, 2 runs (12 atoms, 108 k-points, 845-point k-mesh for the density of states): 41 to 47 s each on 16 vCPUs (AMD EPYC).", "Of these, the runs added for the analysis of the shells (methods run: r²SCAN+rVV10) used 11 vCPU-minutes.", "Of these, the runs added for the analysis of the band edges (methods run: r²SCAN+rVV10) used 13 vCPU-minutes.", "A calculation may also rest on runs that weren't added for it."]}}